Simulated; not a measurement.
{"title": "Diffusion of Re through NiAl, by Al vacancies", "series": ["Guests in NiAl, on the Al site", "Re in intermetallic compounds, on a host atom's site"], "method": "Plane-wave PAW DFT in our DFT code, in a neutral periodic cell of the ideal crystal, of fixed size, at 0 K, with no zero-point energy or spin–orbit coupling. The learned potential PET-OMat-S 1.0 proposed starting structures, and gives none of the values. r²SCAN relaxed them with quicker settings: a 2×2×2 k-mesh, a smearing of 0.2 eV, coarser grids, larger cores for a host's late metals, and plane waves that fade out around 390 eV. r²SCAN's energies are single points at those structures, on a 6×6×6 mesh (interpolated from a coarser one) with that cutoff at 510 eV and a search for lower electronic and magnetic states, and are extrapolated from a smearing of 0.1 eV to none. PBEsol, RPBE and optB86b-vdW gave single points on the coarse mesh, with spin only where r²SCAN has moments and with those structures stretched to each one's own lattice, and take r²SCAN's correction for the mesh.", "search": "The potential found 14 forms and tried 54 paths between them. r²SCAN then made 21 relaxations, screened the saddles that could matter by single points, and made 6 climbing-image elastic bands, from bent starts. No saddle's vibrations were calculated. The search allows one vacancy, within 5.2 Å of the guest, and at most one host atom on a wrong site, so it leaves out clusters of vacancies. This is diffusion through the perfect lattice, while in a real film grain boundaries are often much faster.", "definitions": "The migration barrier is the highest saddle of the lowest path found on which the guest can travel without end, over the defect's lowest form. The pair has to travel as a whole, so the vacancy must also get round the guest, or leave it and come back. A binding energy is positive where the two attract. The activation energies are the highest saddle over the lone guest on its site, with and without the cost of making the vacancy, and hold at low temperature while few guests are paired. But where a vacancy costs less than the binding energy, most guests on these sites are paired in equilibrium, so the one with equilibrium vacancies counts from the pair, and equals the migration barrier. Clusters aren't allowed for. A guest that prefers another sort of site has to pay that difference too. A removed host atom goes to a reservoir at either of two limits. Each is where the host meets that pure element (face-centred cubic Ni; face-centred cubic Al) or, if that comes first, where the other element's vacancies cost nothing. Each method has its own limits, which are named as in r²SCAN. These are outer bounds, which ignore antisites, the host's other compounds and any that the guest would form. A relaxation volume is by how much the defect would swell a free crystal, and directions are on the conventional cell's three axes.", "known_errors": "Against measurements, the main method's activation energies with equilibrium vacancies, taken at a pure element's chemical potential or midway between the two and not at these records' narrower limits, were 51% off on average (2.25 eV, and at worst 101% too high, for Mo in MoSi₂) for 10 cases in TiC, ZrC, NbC, NiAl, MoSi₂, TiSi₂, CoSi₂ and TiN, and 9 were too high. That misses our mark for the values. The other functionals erred alike. The cell's size and the search's limits explain a part. The rest, which wasn't tested, is probably that real samples are off stoichiometry, and diffuse by clusters of defects or along boundaries. So diffusion in a real film may be many decades faster. The barrier wasn't checked apart from the other terms. In tests, a final mesh 1.6 times as dense moved 9 barriers by 0.01 eV on average (0.4% of their size, and 0.03 eV at most), and 21 vacancies' formation energies by 0.03 eV on average (1.4% of their size, and 0.13 eV at most). Cells of twice the size moved 14 barriers by 0.09 eV on average (3.0% of their size, and 0.39 eV at most), and 12 vacancies' formation energies by 0.07 eV on average (2.3% of their size, and 0.29 eV at most). VASP in our DFT code's place moved 7 barriers by 0.01 eV on average (0.3% of their size, and 0.02 eV at most), and 4 vacancies' formation energies by 0.01 eV on average (0.3% of their size, and 0.02 eV at most). The search can miss a lower path or form. Of 53 routes that a test searched again, twice as hard and with other potentials, 4 ended with a saddle or a resting form over 0.1 eV lower, and 2 with one that much higher, by up to 23% of the barrier. Binding energies are less sure in proportion. The denser mesh moved 7 of them by 0.03 eV on average (9% of their size, and 0.06 eV at most), and the larger cells moved 10 by 0.04 eV (10%, and 0.14 eV at most).", "doubts": ["Some of these results are doubtful; see the notes after them."], "host": {"name": "NiAl", "structure": "CsCl type", "space_group": "Pm-3m (221)", "r²SCAN lattice constants, Å": [2.864, 2.864, 2.864], "r²SCAN bulk modulus, GPa": 176, "supercell": "108 sites, at least 12.15 Å from their images", "formation energy, eV per atom": {"r²SCAN": -0.67, "PBEsol": -0.67, "RPBE": -0.64, "optB86b-vdW": -0.66}, "r²SCAN mean Bader charges, e": {"Ni": -1.94, "Al": 1.94}, "r²SCAN chemical potentials, in eV from the pure elements'": {"Ni-rich": {"Ni": 0.0, "Al": -1.35}, "Al-rich (where Ni vacancies cost nothing)": {"Ni": -1.06, "Al": -0.29}}}, "values": {"migration barrier, eV": {"r²SCAN": 2.26, "PBEsol": 2.33, "RPBE": 1.91, "optB86b-vdW": 2.03}, "vacancy's formation energy, eV": {"against pure Al": {"r²SCAN": 2.3, "PBEsol": 2.22, "RPBE": 2.09, "optB86b-vdW": 2.13}, "Ni-rich": {"r²SCAN": 0.96, "PBEsol": 0.88, "RPBE": 0.81, "optB86b-vdW": 0.82}, "Al-rich (where Ni vacancies cost nothing)": {"r²SCAN": 2.01, "PBEsol": 2.0, "RPBE": 1.86, "optB86b-vdW": 1.88}}, "activation energy with equilibrium vacancies, eV": {"Ni-rich": {"r²SCAN": 2.93, "PBEsol": 2.87, "RPBE": 2.42, "optB86b-vdW": 2.53}, "Al-rich (where Ni vacancies cost nothing)": {"r²SCAN": 3.98, "PBEsol": 3.99, "RPBE": 3.46, "optB86b-vdW": 3.59}}, "the lone vacancy": "It rebuilds itself, which gains 0.47 eV in r²SCAN with the quicker settings. Empty or shared site: Ni. An atom of Ni stands on a site of Al.", "binding energy of the lowest pair, eV": {"r²SCAN": 0.3, "PBEsol": 0.34, "RPBE": 0.3, "optB86b-vdW": 0.32}, "activation energy at a fixed concentration of vacancies, eV": {"r²SCAN": 1.97, "PBEsol": 2.0, "RPBE": 1.61, "optB86b-vdW": 1.71}, "the path's highest hop that moves the guest": {"in which": "the guest moves 2.32 Å", "its top over the lowest pair, eV": {"r²SCAN": 1.69, "PBEsol": 1.71, "RPBE": 1.47, "optB86b-vdW": 1.56}}, "directions": "That barrier is for travel in all three dimensions.", "agreement": "r²SCAN, PBEsol, RPBE and optB86b-vdW put the migration barrier from 1.91 to 2.33 eV, a spread of 19% of r²SCAN's value."}, "rates": {"about": "Each is log₁₀ of a rate in s⁻¹, as ν exp(−E/kT) with that functional's energy. ν is 6.2 THz, the frequency in a sine-shaped well of the limiting hop's r²SCAN height, length and mass. That leaves out the entropy and the number of equivalent hops, which can add two or more decades, and an error of 0.1 eV is 0.75 decades at 400 °C.", "one pair's passages over the highest saddle": {"100 °C": {"r²SCAN": -17.8, "PBEsol": -18.7, "RPBE": -12.9, "optB86b-vdW": -14.7}, "400 °C": {"r²SCAN": -4.2, "PBEsol": -4.7, "RPBE": -1.5, "optB86b-vdW": -2.4}, "800 °C": {"r²SCAN": 2.2, "PBEsol": 1.8, "RPBE": 3.8, "optB86b-vdW": 3.2}}}, "the lowest form, in r²SCAN": {"form": "The guest is on a site of Al, 0.15 Å from its centre. Empty or shared site: Ni (4.6 Å from the guest). An atom of Ni (2.6 Å from the guest) stands on a site of Al.", "guest's nearest atoms' distances, Å": {"Ni": [2.46, 2.47, 2.47, 2.47, 2.52, 2.53, 2.53, 2.53, 2.6], "Al": [2.87, 2.87, 2.88, 2.89, 3.0]}, "guest's Bader charge, e": -0.3, "guest's Bader volume, Å³": 16.7, "guest's moment, μB": 0.0, "relaxation volume, Å³": -3.4, "atoms around the guest (x y z from it, Å)": "Ni -1.52 -1.21 -1.51; Ni 1.51 -1.28 -1.48; Ni -1.49 -1.28 1.50; Ni 1.50 -1.28 1.49; Ni -1.42 1.53 -1.41; Ni 1.43 1.55 -1.40; Ni -1.40 1.55 1.42; Ni 1.42 1.55 1.42; Ni -0.03 -2.60 -0.04; Al 0.02 0.14 -2.86; Al -2.87 0.15 0.02; Al 0.01 0.15 2.87; Al 2.88 0.15 0.01; Al 0.00 3.00 0.00"}, "the highest saddle, in r²SCAN": {"on a hop in which": "an atom of Al moves 2.89 Å", "that atom's nearest atoms' distances, Å": {"Ni": [2.19, 2.28, 2.28], "Re": [2.43]}, "guest's nearest atoms' distances, Å": {"Al": [2.43, 2.5, 2.51, 2.51, 2.54, 2.54], "Ni": [2.45, 2.81, 2.81, 2.82, 2.92, 2.99, 3.0]}, "guest's Bader charge, e": -2.64, "guest's Bader volume, Å³": 26.0, "guest's moment, μB": 0.0, "relaxation volume, Å³": 2.6, "atoms around the guest (x y z from it, Å)": "Al -1.72 -0.05 -1.72; Ni 1.40 1.46 1.39; Al 1.39 -1.54 1.39; Al 1.43 1.43 -1.48; Al -1.49 1.43 1.43; Al 1.40 -1.51 -1.49; Al -1.49 -1.51 1.39; Ni -0.10 2.80 -0.10; Ni -0.06 -0.06 2.81; Ni 2.82 -0.06 -0.06; Ni -0.08 -2.92 -0.08; Ni 0.17 -0.04 -2.99; Ni -3.00 -0.04 0.17"}, "path": {"about": "Energies here are r²SCAN's with the quicker settings, over form A, which is the lowest with the final ones. These hops can be repeated without end, and each round advances the guest by 4.05 Å along [1 0 1] on average.", "forms": {"A": {"energy, eV": 0.0, "form": "The guest is on a site of Al, 0.15 Å from its centre. Empty or shared site: Ni (4.6 Å from the guest). An atom of Ni (2.6 Å from the guest) stands on a site of Al."}, "B": {"energy, eV": 0.69, "form": "The guest is on a site of Al, 0.04 Å from its centre. Empty site: Al (2.8 Å from the guest)."}, "C": {"energy, eV": 0.61, "form": "The guest is on a site of Al, 0.03 Å from its centre. Empty site: Al (4.0 Å from the guest)."}, "D": {"energy, eV": 0.08, "form": "The guest is on a site of Al, 0.08 Å from its centre. Empty or shared site: Ni (2.4 Å from the guest). An atom of Ni (3.9 Å from the guest) stands on a site of Al."}, "E": {"energy, eV": 0.5, "form": "The guest is on a site of Ni, 0.11 Å from its centre. Empty or shared site: Al (2.4 Å from the guest). An atom of Ni (2.5 Å from the guest) stands on a site of Al."}, "F": {"energy, eV": 0.42, "form": "The guest is on a site of Ni, 0.06 Å from its centre. Empty or shared site: Al (2.4 Å from the guest). An atom of Ni (2.5 Å from the guest) stands on a site of Al."}}, "hops": [{"from": "A", "to": "B", "in which": "an atom of Ni moves 2.49 Å", "top, eV": 1.24}, {"from": "B", "to": "C", "in which": "an atom of Al moves 2.82 Å", "top, eV": 2.07}, {"from": "C", "to": "D", "in which": "an atom of Ni moves 2.33 Å", "top, eV": 0.96}, {"from": "D", "to": "E", "in which": "the guest moves 2.32 Å", "top, eV": 1.65}, {"from": "E", "to": "F", "in which": "an atom of Al moves 2.89 Å", "top, eV": 2.23}, {"from": "F", "to": "E", "in which": "an atom of Al moves 2.89 Å", "top, eV": 2.23}, {"from": "E", "to": "D", "in which": "the guest moves 2.32 Å", "top, eV": 1.65}, {"from": "D", "to": "C", "in which": "an atom of Ni moves 2.33 Å", "top, eV": 0.96}, {"from": "C", "to": "B", "in which": "an atom of Al moves 2.82 Å", "top, eV": 2.07}, {"from": "B", "to": "A", "in which": "an atom of Ni moves 2.49 Å", "top, eV": 1.24}]}, "notes_on_the_results": {"doubts": ["A host atom's hop limits the path, and atoms can take wrong sites well under its top. Cycles with two host atoms on wrong sites weren't tried, so the barrier is an upper bound."]}, "run_times": ["r²SCAN relaxation of the perfect supercell, in our DFT code (108 atoms): 32 s on 16 vCPUs (AMD EPYC).", "r²SCAN single points at the full cutoff, on the fine mesh with a search for lower electronic states, and on the coarse mesh, in our DFT code, 2 runs (107 to 108 atoms): 1,017 to 1,209 s each on 16 vCPUs (AMD EPYC).", "single points in PBEsol, RPBE, optB86b-vdW, in our DFT code, 2 runs (107 to 108 atoms): 93 to 97 s each on 8 vCPUs (AMD EPYC).", "relaxations of a reference crystal or molecule in each functional, in our DFT code, 8 runs (1 to 2 atoms): 6 to 23 s each on 8 vCPUs (AMD EPYC, Intel Xeon).", "a search for forms and paths with the learned potential PET-OMat-S 1.0, which only proposes structures (107 atoms): 543 s on 8 vCPUs (AMD EPYC).", "a stretch of the search for the lowest path, which is many r²SCAN relaxations and elastic bands, in our DFT code (107 atoms): 299 s on one H100.", "r²SCAN single points at the full cutoff, on the fine mesh with a search for lower electronic states, and on the coarse mesh, in our DFT code, 7 runs (107 to 108 atoms): 27 to 66 s each on one H100.", "single points in PBEsol, RPBE, optB86b-vdW, in our DFT code, 2 runs (107 to 108 atoms): 28 to 62 s each on one H100.", "a search for single sites' forms with the learned potential PET-OMat-S 1.0, which only proposes structures, 2 runs (107 to 108 atoms): 57 to 195 s each on 4 vCPUs (AMD EPYC).", "r²SCAN relaxations of one site, in our DFT code, 2 runs (107 to 108 atoms): 54 to 270 s each on 8 vCPUs (AMD EPYC, Intel Xeon)."]}